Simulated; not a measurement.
{"formula": "Sc4AuZnC2", "space_group": "P-6m2", "property": "orbital make-up of the electronic states", "method": {"name": "r²SCAN, with Löwdin's projections of the states", "program": "our DFT code", "known_error": "In our tests on 61 crystals, our DFT code and VASP agreed within 0.05 eV on a centre and 1 point on a share nine times in ten, but another choice of orbitals often changes a share by 10 to 60% of itself, and typically moves a centre by 0.1 eV, or by 0.3 for an early metal's d and 0.7 for a metal's p."}, "notes": ["Our DFT code projects the states on free atoms' orbitals, made orthogonal by Löwdin's method, and our own script averages over energy, so counts and shares are approximate.", "A shell's centre is the mean energy of the middle 80% of its filled states, over all its element's atoms, and its marks are the means around their 10% and 90% points. Its count includes its share of the bonds, so a formally empty shell has one too.", "In our tests against measurement (in arXiv:1505.05245 and arXiv:2007.11150), r²SCAN put the d states of Zn and Cd 1.6 to 3.2 eV too high.", "Energies are from the Fermi level, and states are counted down to −12 eV, or −17 for Sc 3d, Zn 3d and C 2p. A shell may have gaps between its marks, so its centre is a mean and needn't be a level. Weight in a distant band can pull a mark far out, and the centre too.", "Densities of states are of both spins, and are converged to about 5%, except beside narrow peaks and in dips. Those at the Fermi level are averaged over about 0.1 eV, so beside a steep edge they take in its tail.", "The rest of the states lies in shells that aren't named, such as most elements' outer s, or in no orbital, as between the atoms. Most metals' empty p shells aren't projected on, so their neighbours' counts and shares take in part of that weight.", "The d shell of Sc is wide enough to take in part of the neighbours' states, so its weight in the filled states and at the Fermi level can be too high.", "These states are calculated without spin–orbit coupling, which would split Au 5d.", "The remaining notes are on the crystal's structure and ground state.", "r²SCAN can give a metal moments that are too large, or that the real one lacks, and can choose the wrong order."], "values": {"filled_shells": {"Sc 3d": {"electrons_per_atom": 1.8, "centre_eV": null, "lower_mark_eV": null, "upper_mark_eV": -0.4}, "Au 5d": {"electrons_per_atom": 9.7, "centre_eV": -4.87, "lower_mark_eV": -5.5, "upper_mark_eV": -3.7}, "Zn 3d": {"electrons_per_atom": 10.0, "centre_eV": -7.14, "lower_mark_eV": -7.3, "upper_mark_eV": -7.0}, "C 2p": {"electrons_per_atom": 3.5, "centre_eV": -2.21, "lower_mark_eV": -3.4, "upper_mark_eV": -1.5}}, "states_at_the_fermi_level_per_eV_per_atom": 0.36, "mean_states_per_eV_per_atom_in_ranges_from_the_fermi_level": {"−1.5 to 0 eV": 0.34, "−0.3 to 0 eV": 0.44, "0 to 0.3 eV": 0.42, "0 to 1.5 eV": 0.59}, "shares_at_the_fermi_level_percent": {"Sc 3d": 57, "C 2p": 7, "Au 5d": 1, "the rest": 35}, "states_at_the_fermi_level_per_eV_per_atom_of_its_element": {"Sc 3d": 0.41, "Au 5d": 0.033, "Zn 3d": 0.005, "C 2p": 0.1}}, "structure": {"cell": {"a": 3.358, "c": 13.878}, "sites": [["Sc", "2g", 0, 0, 0.3334], ["Sc", "2h", "1/3", "2/3", 0.1575], ["Au", "1a", 0, 0, 0], ["Zn", "1d", "1/3", "2/3", 0.5], ["C", "2i", "2/3", "1/3", 0.2459]], "relaxed_in": "r²SCAN", "starting_structure": "a calculated one from the Open Quantum Materials Database"}, "ground_state": {"method": "r²SCAN", "program": "our DFT code", "energy_above_hull_meV_per_atom": 92, "magnetic_order": "ferromagnetic"}, "notes_on_the_results": {"notes": ["Part of Sc 3d lies far down, among the s bands, which pull its lower mark down to −7.1 eV, and can pull its centre too, which comes out at −2.27 eV, so neither is given as a value.", "Within 1.5 eV of the Fermi level the density of states, per eV and atom and averaged over about 0.1 eV, is highest (1.37) at the lower end of that range. Within 1.5 eV of the Fermi level it is lowest (0.037) at −1.20 eV."]}, "run_times": {"this_property": ["Our DFT code, r²SCAN single point with density of states (8 atoms, 432 k-points, 2,645-point k-mesh for the density of states, spin-polarised): 34 s on 16 vCPUs (Intel Xeon)."]}}